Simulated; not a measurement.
{"formula": "MgAl2Si6O16", "space_group": "P1", "property": "elastic stiffness", "method": {"name": "r²SCAN, from the stresses under strains of about 1% with the atoms relaxed, at 0 K", "program": "dft", "known_error": "In our tests of r²SCAN on semiconductors and insulators without moments, the bulk modulus was typically 6% from the measured one (167 crystals), and the shear modulus 4%, mostly too high (57)."}, "notes": ["The constants are the independent ones, in Voigt's notation, with x along a and y in the plane of a and b.", "The first three moduli are a polycrystal's, as Hill's means of Reuss's and Voigt's bounds, and they give the sound speeds and the Debye temperature. The hydrostatic bulk modulus is a single crystal's, in the limit of zero pressure. The minimum conductivity is Cahill's estimate of what vibrations alone would carry in the same solid fully disordered, at high temperature, and isn't the crystal's.", "An elastically stable crystal can still have unstable vibrations.", "The remaining notes are on the crystal's structure and ground state.", "The gap in r²SCAN is typically 20 to 30% too narrow, by our tests."], "caution": "Some of these results are doubtful; see the notes after them.", "structure": {"cell": {"a": 5.103, "b": 8.197, "c": 8.265, "alpha": 88.02, "beta": 89.12, "gamma": 85.61}, "sites": [["Mg", "1a", -0.0093, -0.0064, 0.0057], ["Al", "1a", 0.0727, 0.0368, 0.6625], ["Al", "1a", 0.7637, 0.7348, 0.1913], ["Si", "1a", 0.1948, 0.4015, 0.5255], ["Si", "1a", 0.2683, 0.2539, 0.189], ["Si", "1a", 0.267, 0.8916, 0.3342], ["Si", "1a", 0.5765, 0.8895, 0.831], ["Si", "1a", 0.7009, 0.5427, 0.6767], ["Si", "1a", 0.765, 0.3877, 0.029], ["O", "1a", 0.0564, 0.8386, 0.2008], ["O", "1a", 0.1326, 0.2325, 0.6097], ["O", "1a", 0.1253, 0.9094, 0.5055], ["O", "1a", 0.2293, 0.3823, 0.3297], ["O", "1a", 0.2721, 0.9643, 0.8332], ["O", "1a", 0.343, 0.071, 0.2556], ["O", "1a", 0.4622, 0.464, 0.593], ["O", "1a", 0.4892, 0.3058, 0.0601], ["O", "1a", 0.5293, 0.7732, 0.3385], ["O", "1a", 0.6112, 0.7278, 0.7257], ["O", "1a", 0.6708, 0.8537, 0.0152], ["O", "1a", 0.7875, 0.4357, 0.8398], ["O", "1a", 0.7772, 0.0251, 0.7731], ["O", "1a", 0.8087, 0.5334, 0.1419], ["O", "1a", 0.9533, 0.5393, 0.5555], ["O", "1a", 0.9974, 0.2367, 0.0783]], "relaxed_in": "r²SCAN", "starting_structure": "a calculated one from the Alexandria database"}, "values": {"bulk_modulus_GPa": 39.6, "shear_modulus_GPa": 32.7, "young_modulus_GPa": 77.0, "poisson_ratio": 0.18, "elastically_stable": true, "elastic_constants_GPa": {"C11": 112, "C12": 26.3, "C13": 30.4, "C22": 93.8, "C23": 16.7, "C33": 66.8, "C44": 34.5, "C55": 35.3, "C66": 36.0, "C14": 17.8, "C15": 8.8, "C16": -4.2, "C24": 18.0, "C25": 4.5, "C26": -1.7, "C34": 18.3, "C35": 6.6, "C36": -0.2, "C45": -1.5, "C46": -1.6, "C56": 4.5}, "density_g_per_cm3": 2.42, "hydrostatic_bulk_modulus_GPa": 32.7, "bulk_modulus_bounds_GPa": [32.7, 46.6], "shear_modulus_bounds_GPa": [31.0, 34.4], "universal_anisotropy_index": 0.99, "bulk_over_shear_modulus": 1.21, "young_moduli_along_x_y_z_GPa": [91.0, 81.0, 51.8], "linear_compressibilities_along_x_y_z_per_TPa": [5.67, 9.84, 15.0], "longitudinal_sound_speed_km_per_s": 5.86, "transverse_sound_speed_km_per_s": 3.67, "mean_sound_speed_km_per_s": 4.05, "debye_temperature_K": 502, "minimum_lattice_thermal_conductivity_W_per_m_K": 1.3}, "ground_state": {"method": "r²SCAN", "program": "dft", "energy_above_hull_meV_per_atom": 57, "magnetic_order": "none"}, "notes_on_the_results": {"notes": ["The crystal is so anisotropic that its polycrystal's bulk modulus, and what follows from that, is only a rough guide."]}, "run_times": {"this_property": ["r²SCAN relaxation in a fixed cell for the elastic constants, 13 runs (25 atoms, 60 k-points): from 24 s (5 steps) to 50 s (7 steps) on 16 vCPUs (AMD EPYC), summing to 8.1 min."]}}